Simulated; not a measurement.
{"formula": "Cu2PdF6", "space_group": "C2/c", "property": "relaxed structure and formation energy", "method": {"name": "r²SCAN", "program": "dft", "known_error": "On oxides and halides in our tests, it missed measured formation enthalpies by 0.07 eV per atom and volumes by 1% on average. Its competing phases and elements may have used any of our builds. Put on one zero, their energies agreed within 0.13 meV per atom in nine of ten, but about one magnetic run in fifty ended in another state."}, "notes": ["A learned potential took the relaxation's first steps, and DFT finished it. No distortion of lower symmetry was looked for, except any that an order of spins or orbitals brings, so the crystal may be unstable against one.", "The hull is built from a list of measured and predicted phases of these elements, in the same method. Most of those were relaxed by a learned potential and then loosely by DFT, which in a few left the potential's cell as it was.", "In our tests the cohesive energies of 22 transition metals missed by 0.4 eV per atom on average, and a compound carries its elements' errors in proportion.", "A label such as F1 counts that element's sites, in the structure's order.", "The formation energy is relative to fcc Cu, fcc Pd (ferromagnetic in r²SCAN, unlike the real metal; the moments lower that metal by about 10 meV per Pd atom) and F₂ molecules.", "Our list of phases has no other structure of this formula, so none was compared.", "r²SCAN can choose the wrong magnetic order, or give one to a crystal that really has none."], "caution": "Some of these results are doubtful; see the notes after them.", "structure": {"cell": {"a": 8.467, "b": 9.845, "c": 5.902, "beta": 102.14}, "sites": [["Cu", "8f", 0.1377, 0.0868, 0.115], ["Pd", "4e", 0, 0.4057, 0.25], ["F", "8f", 0.0882, 0.0976, 0.5247], ["F", "8f", 0.1553, 0.45, 0.705], ["F", "8f", 0.158, 0.2734, 0.1722]], "relaxed_in": "r²SCAN", "before_relaxation": {"source": "a calculated one from the Alexandria database", "space_group": "C2/c", "cell": {"a": 8.706, "b": 9.943, "c": 6.009, "beta": 104.49}, "sites": [["Cu", "8f", 0.1363, 0.0886, 0.1211], ["Pd", "4e", 0, 0.4101, 0.25], ["F", "8f", 0.0926, 0.0958, 0.5187], ["F", "8f", 0.1497, 0.444, 0.7023], ["F", "8f", 0.1532, 0.2776, 0.1719]]}}, "values": {"formation_energy_eV_per_atom": -1.581, "energy_above_hull_meV_per_atom": 112, "cohesive_energy_eV_per_atom": 3.49, "band_gap_eV": 0.85, "gap_is_direct": true, "least_direct_gap_eV": 0.85, "density_g_per_cm3": 4.8, "volume_Å3_per_atom": 13.36, "magnetic_order": "antiferromagnetic", "kind_of_order_is_decided_in_this_method": true, "net_moment_μB_per_formula_unit": 0.0, "dimensions_of_bonding": 3, "is_polar": false, "nearest_neighbours_Å": {"Cu–F": 1.87, "Pd–F": 1.99}, "neighbours": {"Cu": "5 F (4 at 1.87 to 1.92 and 1 at 2.54 Å) [1 more F at 3.00 Å]", "Pd": "6 F (4 at 1.99 and 2 at 2.76 Å) [PdF₄ square, angles 87 to 98°]", "F1": "3 Cu (1 at 1.91, 1 at 1.92 and 1 at 2.54 Å, the nearest two 102° apart)", "F2": "1 Cu at 1.88 Å and 2 Pd at 1.99 and 2.76 Å", "F3": "1 Cu at 1.87 Å and 1 Pd at 1.99 Å (Cu–F–Pd 130°)"}, "shortest_distances_of_other_pairs_Å": {"Cu–Cu": 2.98, "Pd–Pd": 3.49, "Cu–Pd": 3.49}, "lowest_mixture_of_other_formulas": [{"formula": "CuF2", "space_group": "P2_1/c", "share_of_atoms": 0.667, "formation_energy_eV_per_atom": -1.833, "structure_is_from": "the Materials Project"}, {"formula": "PdF2", "space_group": "Pa-3", "share_of_atoms": 0.333, "formation_energy_eV_per_atom": -1.412, "structure_is_from": "the Materials Project"}], "energy_above_that_mixture_meV_per_atom": 112}, "notes_on_the_results": {"notes": ["Through its 5 F, Cu shares edges with 2 Cu, and corners with 2 Cu (Cu–F–Cu 99°) and 3 Pd. Through its 6 F, Pd shares edges with 2 Pd, and corners with 6 Cu.", "The PdF₂ in the mixture lies 2 meV per atom below its usual form, which is in space group P4_2/mnm (COD 2310524).", "The band gap is direct, at the zone-boundary point k = (0, 1, 0). The valence bands are as high at a point near k = (0, 0.47, 0), to within 0.01 eV. Here k is in the reciprocal axes of the conventional cell.", "Without a U, the gap in r²SCAN of a compound with moments on an open d shell can be several times too narrow."]}, "run_times": {"relaxation_and_ground_state": ["The learned potential PET-MAD, first guess at the structure, which DFT may not use (18 atoms): 17 s on 4 vCPUs (AMD EPYC).", "r²SCAN single point, 5 runs (18 atoms): from 9 s (54 k-points, light settings) to 26 s (54 k-points, spin-polarised, light settings) on 4 vCPUs (AMD EPYC), summing to 1.7 min.", "r²SCAN single point, 11 runs (spin-polarised): from 7 s (18 atoms, 54 k-points, light settings) to 37 s (18 atoms, 196 k-points) on 16 vCPUs (AMD EPYC), summing to 3.3 min.", "r²SCAN relaxation, 2 runs (18 atoms, 80 k-points, spin-polarised): 21 s (9 steps) and 39 s (7 steps) on 16 vCPUs (AMD EPYC).", "r²SCAN single point with band energies, 2 runs (18 atoms, 196 k-points, spin-polarised): 34 s (bands at 15 k-points) and 70 s (bands at 175 k-points) on 16 vCPUs (AMD EPYC).", "Together these used 1.7 vCPU-hours."]}}